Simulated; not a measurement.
{"formula": "Zn3In2Se6", "space_group": "R3", "property": "point defect", "of": {"defect": "In on Zn's site"}, "method": {"name": "HSE06 supercell at one k-point, with the atoms held where r²SCAN+rVV10 left them after a search in PBEsol, and corrected for its size", "program": "VASP 6.6.1, with our DFT code for the band gap and the permittivities, and pydefect 0.10.1 for the correction"}, "notes": ["Charges from +1 to −3 were calculated, in a supercell of 55 atoms whose images lie 10.4 Å apart. There, at one mean-value k-point, away from Γ, VASP relaxed 20 defect structures with PBEsol, and then, with r²SCAN+rVV10, the best at each charge that the defect held. A relaxation stops, often at its first step in the second functional, once it is predicted to gain under 4 meV more in the first or 8 meV in the second, and that gain is counted. One that runs out of steps may have up to 50 meV left. The size correction (after Kumagai and Oba) uses a static permittivity of 9.7 to 11.1 by axis.", "Only the nearest neighbours are listed, so longer bonds may be left out.", "A shallow level's depth isn't the hybrid's own, since the model takes its mass and permittivity from the study in r²SCAN.", "The remaining notes are on the crystal's structure and ground state.", "The gap in r²SCAN+rVV10 is typically 20 to 30% too narrow, by our tests."], "caution": "Some of these results are doubtful; see the notes after them.", "values": {"host_band_gap_eV": 1.88, "stable_charges": [1, 0], "transition_levels": [{"charges": "+1/0", "above_valence_band_eV": 1.86, "below_conduction_band_eV": 0.02, "kind": "shallow donor"}]}, "structure": {"cell": {"a": 6.956, "c": 19.848}, "sites": [["Zn", "9b", 0.0016, 0.3139, 0], ["In", "3a", 0, 0, 0.1632], ["In", "3a", 0, 0, 0.4964], ["Se", "3a", 0, 0, 0.2957], ["Se", "3a", 0, 0, 0.6279], ["Se", "3a", 0, 0, 0.9503], ["Se", "9b", 0.0363, 0.3699, 0.456]], "relaxed_in": "r²SCAN+rVV10", "starting_structure": "a calculated one, made by putting other elements into a structure from the Materials Project or the Crystallography Open Database and relaxing it with the learned potential PET-OMat"}, "ground_state": {"method": "r²SCAN+rVV10", "program": "our DFT code", "energy_above_hull_meV_per_atom": 19, "magnetic_order": "none"}, "notes_on_the_results": {"notes": ["VASP then ran HSE06 on two of the defect's structures and on the perfect cell, with the atoms held. Those are the states that were stable in r²SCAN or might become so, and the hybrid hasn't tested any other charge. The valence-band top is the perfect cell's highest level, moved by r²SCAN's step from its k-point to the true top, and the gap of 1.9 eV is HSE06's by our DFT code.", "As the Fermi level rises through the gap, the defect's charge goes from +1 to 0. (+1/0) is shallow: no deeper state of its electron was found, and a hydrogen-like model with a calculated band mass of 0.15 free-electron masses binds it by roughly 0.02 eV. No negative state was found to be stable in the gap.", "Counting from the valence-band top, the study from r²SCAN+rVV10's energies, in the same gap, has (+1/0) shallow, about 0.02 eV from the conduction-band bottom by a hydrogen-like model.", "At a charge of +1, it has 4 Se at 2.53 to 2.61 Å, where Zn had 4 Se at 2.39 to 2.52 Å.", "At a charge of −3 at least one starting structure didn't settle, or rearranged the whole cell, and is left out."], "on_the_method": {"known_error": "This sort of defect wasn't checked systematically, but donors' levels deeper than 0.1 eV were 0.3 eV from measured ones on average, and anion vacancies' 0.5 eV."}}, "run_times": {"this_property": ["Our DFT code, r²SCAN single point, 2 runs (11 atoms): 11 s (50 k-points) and 24 s (162 k-points) on 4 vCPUs (AMD EPYC).", "Our DFT code, r²SCAN single point with band energies, 4 runs (11 atoms): from 11 s (50 k-points, bands at 3 k-points) to 28 s (81 k-points, bands at 4 k-points) on 4 vCPUs, summing to 77 s.", "Our DFT code, HSE06 single point (11 atoms, 4×4×4 k-mesh): 53 s on 16 vCPUs (AMD EPYC).", "Our DFT code, r²SCAN DFPT Γ-point phonons, permittivity and Born charges with their ground state (11 atoms, 98 k-points, further k-points of its own for the field's response): 72 s on 16 vCPUs (AMD EPYC).", "pydefect, finite-size charge corrections, 30 runs: 2 to 4 s each on 4 vCPUs, summing to 82 s.", "Its runs, timed or not, include those on the perfect crystal, and the semilocal search for the defect's structures."]}}